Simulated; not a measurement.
{"formula": "VFeZn", "space_group": "I4mm", "property": "Bader charges", "method": {"name": "r²SCAN, with Bader's analysis of the density", "program": "our DFT code", "known_error": "In our tests on over 100 crystals, our DFT code's and VASP's mean charges of an element differed by 0.01 e in the median, and by about 0.3 e at most, in perchlorates, where our DFT code's match a calculation with all the electrons."}, "notes": ["A Bader charge is not an oxidation state: in a salt it's usually smaller, and in an alloy it also counts how the atoms share the space.", "Our own script averages the atoms' charges, and gives any maximum of the density on a bond between two like atoms of a non-metal or metalloid to those atoms.", "Electrons between the atoms, as in an electride, count as an atom's unless the density has a maximum there.", "The remaining notes are on the crystal's structure and ground state.", "r²SCAN puts the magnetic metals Cr, Fe and Co too low in energy beside many of their compounds, so one that has been made can seem unstable, most of all where that element is among its competing phases.", "r²SCAN can give a metal moments that are too large, or that the real one lacks, and can choose the wrong order.", "r²SCAN's large moments on V made several metals' volumes over 5% too large in our tests."], "caution": "The crystal's structure or ground state is in some doubt; see the notes after the results.", "structure": {"cell": {"a": 3.09, "c": 8.268}, "sites": [["V", "2a", 0, 0, 0], ["Fe", "2a", 0, 0, 0.351], ["Zn", "2a", 0, 0, 0.6804]], "relaxed_in": "r²SCAN", "starting_structure": "a calculated one from the Alexandria database"}, "values": {"mean_charges_e": {"V": 0.82, "Fe": -0.4, "Zn": -0.42}, "mean_basin_volumes_Å3": {"V": 11.1, "Fe": 14.0, "Zn": 14.3}}, "ground_state": {"method": "r²SCAN", "program": "our DFT code", "energy_above_hull_meV_per_atom": 83, "magnetic_order": "ferrimagnetic", "kind_of_order_is_decided_in_this_method": false}, "notes_on_the_results": {"notes": ["The remaining notes are on the crystal's structure and ground state.", "The magnetic order is undecided, since the lowest states are too close to rank with confidence."]}, "run_times": {"this_property": ["Our DFT code, r²SCAN single point with Bader charges (3 atoms, 5,400 k-points, spin-polarised): 2.6 min on 4 vCPUs (Intel Xeon)."]}}